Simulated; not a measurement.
{"formula": "TiMnC", "space_group": "P-62m", "property": "optical response and colour of a metal", "method": {"name": "r²SCAN", "program": "dft", "known_error": "In our tests on 21 metals, its reflectance near 633 nm missed the measured one by 4 percentage points in the median, but by 19 to 28 in copper, TiN and AuAl₂, and in an earlier test by 38 in VN."}, "notes": ["The spectrum is that of independent particles, without local fields or spin–orbit coupling. The free electrons' damping isn't calculated, but taken as 0.1 eV. The transitions between bands are smeared by 0.1 eV, and their lifetimes, which would smooth peaks and dips, are left out.", "A reflectance is a flat surface's at normal incidence, and the colour is that of its mirror reflection in daylight. They and ε are means over polarisations. The film is free-standing and has that mean ε, and the sunlight is AM1.5G. The sphere is far smaller than the wavelength, and a value for a range is a mean over photon energy. The dip is the lowest clear local minimum from 390 to 750 nm, and its place is only rough.", "The lowest plasmon is taken as the first energy at which ε₁ rises through zero with an ε₂ under 2, or under 5 if that zero is sharp. The strongest peak of energy loss can lie far higher. Over 8 eV ε₁ often grazes zero, so the plasmon can be many eV wide, and another zero could have counted. Its energy hasn't been tested against measurement."], "caution": "The crystal's structure or ground state is in some doubt; see the notes after the results.", "structure": {"cell": {"a": 5.829, "c": 2.926}, "sites": [["Ti", "3f", 0.4077, 0, 0], ["Mn", "3g", 0.7526, 0, 0.5], ["C", "1a", 0, 0, 0], ["C", "2d", "1/3", "2/3", 0.5]], "relaxed_in": "r²SCAN", "starting_structure": "a guess, made by putting other elements into a known structure and scaling its cell"}, "values": {"unscreened_plasma_energy_of_free_electrons_eV": 2.34, "least_unscreened_plasma_energy_over_polarisations_eV": 1.69, "polarisation_of_plasmon_and_onset": "along c", "lowest_plasmon_eV": 13.25, "interband_onset_eV": null, "reflectance_percent": {"450 nm": 53, "550 nm": 58, "633 nm": 55, "650 nm": 54}, "permittivity_at_633_nm": {"ε1": 28, "ε2": 28}, "dip_in_reflectance": {"wavelength_nm": 700, "reflectance_percent": 51}, "interband_ε2": {"0.5 eV": 32, "0.75 eV": 22, "1 eV": 22, "1.25 eV": 16, "1.5 eV": 29, "2 eV": 31, "3 eV": 29, "5 eV": 10}, "colour_CIELAB": {"L*": 80, "a*": -2, "b*": 3, "C*": 4}, "sunlight_absorbed_by_an_opaque_piece_percent": 46, "daylight_through_a_10_nm_film_percent": 12, "width_of_hyperbolic_range_eV": 0.0, "absorption_of_a_small_sphere_in_water_um2_per_um3": {"400 to 700 nm": 6.8, "700 to 1350 nm": 2.6}, "mean_interband_ε2_from_800_to_2500_nm": 23}, "ground_state": {"method": "r²SCAN", "program": "dft", "energy_above_hull_meV_per_atom": 229, "magnetic_order": "none"}, "notes_on_the_results": {"notes": ["The free electrons' plasma energy is 2.34 eV (1.7 across c and 3.3 along c). The plasmon is given for light polarised along c, where the crystal conducts best. That polarisation's ε₁ first rises through zero at 0.45 eV, but with an ε₂ of 28 that is too damped to count as a plasmon. The lowest zero that is sharp, or has little loss, is the plasmon at 13.25 eV.", "Up to 8 eV, the mean ε₂ of the transitions between bands has local peaks of 29 at 1.5 eV, 35 at 2.2 eV, 35 at 3.2 eV and 13 at 5.5 eV. For light polarised along c, the ε₂ of the transitions between bands is already over 1 at 0.3 eV, the lowest energy that is looked at, so no onset is given. A clear window, in which it stays under 1 just above the plasmon, is looked for only where the plasmon lies under 5 eV.", "At 633 nm, depending on the polarisation, it reflects 57% across c and 52% along c, a contrast of 5 points.", "Between 0.5 and 5 eV, a small sphere of it in water absorbs with its most prominent peak at 4.96 eV, where its cross-section for each volume is 51 μm² per μm³ and ε is −1.3 + 7.5i for the polarisation that absorbs most. The sphere's plasmon needs ε₁ near −3.5 and a small ε₂.", "From 5.38 eV to 5.59 eV, ε₁ is negative for one polarisation and positive for another, and that is the widest of several such stretches. But to count as hyperbolic it has to be larger in size than ε₂ in both, and no such range is 0.05 eV wide. Within that stretch it comes nearest at 5.47 eV, where ε is −1.5 + 14i across c and 1.3 + 13i along c.", "The remaining notes are on the crystal's structure and ground state.", "The crystal's relaxation moved far from the starting structure."]}, "run_times": {"this_property": ["r²SCAN single point with independent-particle optics (9 atoms, 960 k-points, 108 bands, k·p interpolation between the k-points): 79 s on 4 vCPUs (AMD EPYC)."]}}